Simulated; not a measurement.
{"formula": "Cs2SeCl2F4", "space_group": "I4/mmm", "property": "effective masses", "method": {"name": "r²SCAN+rVV10 without spin–orbit coupling or phonons, as the bare bands' conductivity masses, averaged over each edge's carriers at 300 K", "program": "The DFT code and BoltzTraP2 26.3.1", "known_error": "In our tests against HSE06 with spin–orbit coupling, r²SCAN's mean masses were 8% off for the electrons of 12 semiconductors and 13% off for the holes of nine, which were mostly too light."}, "notes": ["A carrier's mass is the harmonic mean over directions.", "The distance to the next band is the least at one k-point, among the states within 0.1 eV of the edge.", "Coordinates of k are in the reciprocal axes of the conventional cell.", "The remaining notes are on the crystal's structure and ground state.", "The gap of a halide in r²SCAN+rVV10 is typically 25 to 35% too narrow, by our tests."], "structure": {"cell": {"a": 6.972, "c": 8.303}, "sites": [["Cs", "4d", 0, 0.5, 0.25], ["Se", "2a", 0, 0, 0], ["Cl", "4e", 0, 0, 0.2942], ["F", "8h", 0.1964, 0.1964, 0]], "relaxed_in": "r²SCAN+rVV10", "starting_structure": "a calculated one from the Alexandria database"}, "values": {"electron_mass_mₑ": 0.71, "electron_masses_by_direction_mₑ": {"in the ab plane": 42, "along c": 0.24}, "electron_density_of_states_mass_mₑ": 7.0, "effective_density_of_conduction_states_at_300_K_per_cm3": 4.6e+20, "conduction_bottom_at": "zone-boundary point k = (0.5, 0, 0.5)", "distance_to_the_next_conduction_band_eV": 1.64, "hole_mass_mₑ": 1.1, "hole_masses_by_direction_mₑ": {"in the ab plane": 29, "along c": 0.36}, "hole_density_of_states_mass_mₑ": 11, "effective_density_of_valence_states_at_300_K_per_cm3": 9.3e+20, "valence_top_at": "near k = (0.08, 0.07, 0.57)", "distance_to_the_next_valence_band_eV": 1.21}, "ground_state": {"method": "r²SCAN+rVV10", "program": "dft", "energy_above_hull_meV_per_atom": 36, "magnetic_order": "none"}, "notes_on_the_results": {"notes": ["The valence band comes within 0.02 eV of its top at the zone-boundary point k = (0.5, 0, 0.5) too."]}, "run_times": {"this_property": ["r²SCAN+rVV10 single point with band energies, 2 runs (9 atoms, 75 k-points): 7 s (bands at 1 k-point) and 11 s (bands at 40 k-points) on 4 vCPUs (Intel Xeon).", "r²SCAN+rVV10 single point with band energies, 5 runs (9 atoms, 75 k-points): from 10 s (bands at 259 k-points) to 34 s (bands at 178 k-points) on 16 vCPUs (Intel Xeon), summing to 84 s.", "BoltzTraP2, band interpolation and Boltzmann transport (9 atoms, 2 bands, 718 irreducible k-points): 29 s on 4 vCPUs (AMD EPYC).", "Together these used 26 vCPU-minutes."]}}